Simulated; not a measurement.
{"formula": "LiBaF3", "space_group": "Pm-3m", "property": "relaxed structure and ground state", "method": {"name": "r²SCAN+D3", "program": "dft", "in_general": "The crystal is relaxed with density functional theory in a plane-wave PAW code, using r²SCAN+D3, with spin. That is r²SCAN, a meta-GGA functional, with the D3(BJ) correction for dispersion forces. DFT starts from a learned potential's guess (PET-MAD or PET-OMat) where that lies near the starting structure, and from the starting structure too where the guess goes far. A few collinear magnetic orders are tried wherever a moment survives, and the relaxation keeps the starting symmetry unless such an order lowers it. All this is at 0 K, for perfectly ordered crystals, without zero-point energy, spin–orbit coupling or a Hubbard U. D3 adds an attraction between pairs of atoms, whose strength goes by their elements and their numbers of neighbours. It is used with Becke–Johnson damping and without its three-body term. D4 has one, but its pair terms differ too, since they depend on charges and have other fitted numbers. In the binding between layers, chains or molecules, that difference outweighed the triples in about half of 38 crystals that we compared. For some elements the pairs' strength can change abruptly with the number of neighbours, which put steps of up to 75 meV per atom in the energies of their measured crystals as we scaled the cells. Such steps turned up with Cr, Mn, Fe, Co, Ni, Ge, Mo, Tc, Ru, Pd, In, Sn, W, Re, Tl and Pb, though seldom with some of them."}, "structure": {"cell": {"a": 3.964}, "sites": [["Li", "1a", 0, 0, 0], ["Ba", "1b", 0.5, 0.5, 0.5], ["F", "3d", 0.5, 0, 0]], "relaxed_in": "r²SCAN+D3", "starting_structure": "a calculated one from the Materials Project", "before_relaxation": {"space_group": "Pm-3m", "cell": {"a": 3.989}, "sites": [["Li", "1a", 0, 0, 0], ["Ba", "1b", 0.5, 0.5, 0.5], ["F", "3d", 0.5, 0, 0]]}}, "values": {"volume_Å3_per_atom": 12.46, "density_g_per_cm3": 5.36, "formation_energy_eV_per_atom": -3.843, "band_gap_eV": 7.42, "least_direct_gap_eV": 7.42, "magnetic_order": "none"}, "notes_on_the_results": {"notes": ["Relaxed LiBaF₃: space group Pm-3m, 5 atoms in the primitive cell, 12.46 Å³ per atom, 5.36 g/cm³", "Neighbours: Li has 6 F at 1.98 Å [LiF₆ octahedron]. Ba has 12 F at 2.80 Å [BaF₁₂ cuboctahedron]. F has 2 Li at 1.98 Å (180° apart) and 4 Ba at 2.80 Å. The shortest Li–Ba distance is 3.43 Å, Li–Li 3.96 Å and Ba–Ba 3.96 Å.", "Formation energy: −3.843 eV per atom, from bcc Li (space group Im-3m), bcc Ba (space group Im-3m) and F₂ molecules.", "Magnetism: no moments survive from a start with parallel spins.", "Band gap (r²SCAN+D3): 7.42 eV, direct, at Γ."]}, "run_times": {"this_calculation": ["r²SCAN+D3 single point, 2 runs (5 atoms): 3 s (128 k-points, spin-polarised) and 3 s (686 k-points) on 4 vCPUs (AMD EPYC).", "r²SCAN+D3 relaxation (5 atoms, 128 k-points, 4 steps): 3 s on 4 vCPUs (AMD EPYC).", "r²SCAN+D3 single point with band energies, 2 runs (5 atoms, 128 k-points): 3 s (bands at 44 k-points) and 3 s (bands at 2 k-points) on 4 vCPUs (AMD EPYC).", "s-dftd3, D3 dispersion energies at several volumes (5 atoms): 1 s on 4 vCPUs (Intel Xeon).", "Together these used 64 vCPU-seconds."]}}